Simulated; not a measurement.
{"formula": "Na5P3O10", "space_group": "C2/c", "property": "electric field gradients and quadrupole couplings", "method": {"name": "r²SCAN", "program": "dft", "known_error": "In our tests on 74 crystals, 83 quadrupole couplings of various elements lay typically 10% from the measured ones, and within 25% four times in five, though small ones can be far off."}, "notes": ["The gradients are for atoms at rest. Vzz is the tensor's principal value of largest size. A coupling is the size of eQVzz/h, for the isotope's tabulated quadrupole moment Q (Stone, IAEA, INDC(NDS)-0833, 2021). A site's number counts its element's sites in the structure's order.", "The remaining notes are on the crystal's structure and ground state.", "A real form can lie above another if it is made at high pressure or temperature. DFT can also misrank two forms, as r²SCAN puts rutile above anatase, and hcp Co above bcc.", "The gap in r²SCAN is typically 20 to 30% too narrow, by our tests."], "caution": "Some of these results are doubtful; see the notes after them.", "values": {"sites": {"Na1": {"Vzz_1e21_V_per_m2": 0.67, "asymmetry": 0.91, "Vzz_axis": "at 84° to its shortest bond (to O)", "isotope": "23Na", "quadrupole_coupling_size_MHz": 1.69, "highest_NQR_line_MHz": 0.952}, "Na2": {"Vzz_1e21_V_per_m2": 1.46, "asymmetry": 0.43, "Vzz_axis": "at 87° to its shortest bond (to O)", "isotope": "23Na", "quadrupole_coupling_size_MHz": 3.67, "highest_NQR_line_MHz": 1.89}, "Na3": {"Vzz_1e21_V_per_m2": 1.9, "asymmetry": 0.24, "Vzz_axis": "at 80° to its shortest bond (to O)", "isotope": "23Na", "quadrupole_coupling_size_MHz": 4.78, "highest_NQR_line_MHz": 2.41}, "P1": {"Vzz_1e21_V_per_m2": -7.13, "asymmetry": 0.44}, "P2": {"Vzz_1e21_V_per_m2": 7.35, "asymmetry": 0.07}, "O1": {"Vzz_1e21_V_per_m2": 7.83, "asymmetry": 0.25, "isotope": "17O", "quadrupole_coupling_size_MHz": 4.85, "highest_NQR_line_MHz": 1.44}, "O2": {"Vzz_1e21_V_per_m2": 12.0, "asymmetry": 0.66, "isotope": "17O", "quadrupole_coupling_size_MHz": 7.41, "highest_NQR_line_MHz": 2.08}, "O3": {"Vzz_1e21_V_per_m2": 7.93, "asymmetry": 0.17, "isotope": "17O", "quadrupole_coupling_size_MHz": 4.91, "highest_NQR_line_MHz": 1.46}, "O4": {"Vzz_1e21_V_per_m2": 8.02, "asymmetry": 0.16, "isotope": "17O", "quadrupole_coupling_size_MHz": 4.96, "highest_NQR_line_MHz": 1.48}, "O5": {"Vzz_1e21_V_per_m2": 7.93, "asymmetry": 0.12, "isotope": "17O", "quadrupole_coupling_size_MHz": 4.91, "highest_NQR_line_MHz": 1.47}}}, "structure": {"cell": {"a": 9.645, "b": 5.332, "c": 18.49, "beta": 97.05}, "sites": [["Na", "4c", 0.25, 0.25, 0], ["Na", "8f", 0.0774, 0.2693, 0.5654], ["Na", "8f", 0.2148, 0.3228, 0.8254], ["P", "4e", 0, 0.1013, 0.25], ["P", "8f", 0.0801, 0.2268, 0.4008], ["O", "8f", 0.0496, 0.2895, 0.0638], ["O", "8f", 0.0417, 0.3028, 0.3137], ["O", "8f", 0.115, 0.0502, 0.9032], ["O", "8f", 0.1258, 0.0424, 0.7338], ["O", "8f", 0.2022, 0.3978, 0.4251]], "relaxed_in": "r²SCAN", "starting_structure": "a measured one from the Crystallography Open Database"}, "ground_state": {"method": "r²SCAN", "program": "dft", "energy_above_hull_meV_per_atom": 7, "magnetic_order": "none"}, "notes_on_the_results": {"notes": ["Where the asymmetry is near 1, Vzz's sign and axis say little.", "The remaining notes are on the crystal's structure and ground state.", "The crystal lies 7 meV per atom above another structure of this formula, a measured one (COD 2310553) in space group C2/c too but with its atoms arranged differently."]}, "run_times": {"this_property": ["r²SCAN single point with electric field gradients (36 atoms, 80 k-points): 12 s on 16 vCPUs (AMD EPYC)."]}}